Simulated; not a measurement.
{"formula": "Ba3SrAu3", "space_group": "P2_1/m", "property": "relaxed structure and formation energy", "method": {"name": "r²SCAN", "program": "our DFT code", "known_error": "On alloys and other crystals with few anions or none in our tests, it missed measured formation enthalpies by 0.05 eV per atom and volumes by 1.5% on average. Its competing phases and elements may have used any of our builds. Put on one zero, their energies agreed within 0.13 meV per atom in nine of ten, but about one magnetic run in fifty ended in another state."}, "notes": ["A learned potential took the relaxation's first steps, and DFT finished it. No distortion of lower symmetry was looked for, except any that an order of spins or orbitals brings, so the crystal may be unstable against one.", "The values with spin–orbit coupling rest on a further run, with no atom moved. All the others leave it out. In our tests on six compounds, our DFT code and VASP differed by 0.01 eV per atom on average in the coupling's effect on the formation energy.", "The hull is built from a list of measured and predicted phases of these elements, in the same method. Most of those were relaxed by a learned potential and then loosely by DFT, which in a few left the potential's cell as it was.", "In our tests the cohesive energies of 22 transition metals missed by 0.4 eV per atom on average, and a compound carries its elements' errors in proportion.", "The states at the Fermi level are averaged over about 0.1 eV.", "A label such as Ba1 counts that element's sites, in the structure's order.", "The formation energy is relative to bcc Ba, fcc Sr (ferromagnetic in r²SCAN, unlike the real metal; the moments lower that metal by about 8 meV per Sr atom) and fcc Au.", "Our list of phases has no other structure of this formula, so none was compared."], "values": {"formation_energy_eV_per_atom": -0.666, "energy_above_hull_meV_per_atom": 44, "cohesive_energy_eV_per_atom": 3.26, "band_gap_eV": 0.0, "states_at_fermi_level_per_eV_per_atom": 0.65, "unenhanced_sommerfeld_coefficient_mJ_per_K2_per_mol_of_atoms": 1.54, "density_g_per_cm3": 6.37, "volume_Å3_per_atom": 40.62, "magnetic_order": "none", "formation_energy_with_spin_orbit_eV_per_atom": -0.655, "band_gap_with_spin_orbit_eV": 0.0, "states_at_fermi_level_with_spin_orbit_per_eV_per_atom": 0.67, "dimensions_of_bonding": 3, "is_polar": false, "nearest_neighbours_Å": {"Ba–Au": 3.19, "Sr–Au": 3.22}, "neighbours": {"Ba1": "4 Au (2 at 3.24, 1 at 3.29 and 1 at 3.35 Å)", "Ba2": "3 Au (1 at 3.19 and 2 at 3.20 Å)", "Ba3": "5 Au (1 at 3.21, 2 at 3.33 and 2 at 3.35 Å) [square pyramid]", "Sr": "6 Au at 3.22 to 3.28 Å [octahedron]", "Au1": "3 Sr (1 at 3.22 and 2 at 3.23 Å) and 3 Ba (1 at 3.29 and 2 at 3.33 Å)", "Au2": "5 Ba (2 at 3.20, 2 at 3.24 and 1 at 3.35 Å) and 1 Sr at 3.28 Å", "Au3": "4 Ba (1 at 3.19, 1 at 3.21 and 2 at 3.35 Å) and 2 Sr at 3.25 Å"}, "lowest_mixture_of_other_formulas": [{"formula": "Ba3Au2", "space_group": "R-3", "share_of_atoms": 0.476, "formation_energy_eV_per_atom": -0.657, "structure_is_from": "the Materials Project"}, {"formula": "Ba2Sr3Au4", "space_group": "P2_1/c", "share_of_atoms": 0.429, "formation_energy_eV_per_atom": -0.75, "structure_is_from": "Alexandria"}, {"formula": "BaAu", "space_group": "Pnma", "share_of_atoms": 0.095, "formation_energy_eV_per_atom": -0.789, "structure_is_from": "the Materials Project"}], "energy_above_that_mixture_meV_per_atom": 44}, "structure": {"cell": {"a": 9.273, "b": 4.671, "c": 13.129, "beta": 90.88}, "sites": [["Ba", "2e", 0.1081, 0.25, 0.1289], ["Ba", "2e", 0.6303, 0.25, 0.1294], ["Ba", "2e", 0.6294, 0.25, 0.6169], ["Sr", "2e", 0.1265, 0.25, 0.6248], ["Au", "2e", 0.1147, 0.25, 0.3796], ["Au", "2e", 0.1337, 0.25, 0.875], ["Au", "2e", 0.6292, 0.25, 0.3722]], "relaxed_in": "r²SCAN", "before_relaxation": {"source": "a calculated one from the Alexandria database", "space_group": "P2_1/m", "cell": {"a": 9.299, "b": 4.723, "c": 13.233, "beta": 91.2}, "sites": [["Ba", "2e", 0.1084, 0.25, 0.1288], ["Ba", "2e", 0.6263, 0.25, 0.1268], ["Ba", "2e", 0.6302, 0.25, 0.6176], ["Sr", "2e", 0.1294, 0.25, 0.6268], ["Au", "2e", 0.1117, 0.25, 0.3808], ["Au", "2e", 0.1357, 0.25, 0.8763], ["Au", "2e", 0.6276, 0.25, 0.3708]]}}, "notes_on_the_results": {"notes": ["No lower state came from starting with parallel spins."]}, "run_times": {"relaxation_and_ground_state": ["The learned potential PET-MAD, first guess at the structure, which DFT may not use (14 atoms): 15 s on 4 vCPUs (Intel Xeon).", "Our DFT code, r²SCAN single point, 2 runs (14 atoms): 34 s (60 k-points, light settings) and 2.8 min (16 k-points, spin-polarised) on 4 vCPUs (Intel Xeon).", "Our DFT code, r²SCAN single point, 2 runs (14 atoms, 60 k-points, spin-polarised, light settings): 48 to 89 s each on 16 vCPUs (Intel Xeon).", "Our DFT code, r²SCAN relaxation, 2 runs (14 atoms): 31 s (72 k-points, 5 steps) and 50 s (168 k-points, 3 steps) on 16 vCPUs (Intel Xeon).", "Our DFT code, r²SCAN single point with band energies (14 atoms, 84 k-points, bands at 126 k-points): 48 s on 16 vCPUs (Intel Xeon).", "Our DFT code, r²SCAN single point with density of states (14 atoms, 36 k-points, 288-point k-mesh for the density of states): 14 s on 16 vCPUs (AMD EPYC).", "Our DFT code, r²SCAN+SOC single point with density of states (14 atoms, 36 k-points, 288-point k-mesh for the density of states): 92 s on 16 vCPUs (AMD EPYC).", "Together these used 1.9 vCPU-hours."]}}